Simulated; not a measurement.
{"formula": "ZrZnSi", "space_group": "Pnma", "property": "orbital make-up of the electronic states", "method": {"name": "r²SCAN, with Löwdin's projections of the states", "program": "our DFT code", "known_error": "In our tests on 61 crystals, our DFT code and VASP agreed within 0.05 eV on a centre and 1 point on a share nine times in ten, but another choice of orbitals often changes a share by 10 to 60% of itself, and typically moves a centre by 0.1 eV, or by 0.3 for an early metal's d and 0.7 for a metal's p."}, "notes": ["Our DFT code projects the states on free atoms' orbitals, made orthogonal by Löwdin's method, and our own script averages over energy, so counts and shares are approximate.", "A shell's centre is the mean energy of the middle 80% of its filled states, over all its element's atoms, and its marks are the means around their 10% and 90% points. Its count includes its share of the bonds, so a formally empty shell has one too.", "In our tests against measurement (in arXiv:1505.05245 and arXiv:2007.11150), r²SCAN put the d states of Zn and Cd 1.6 to 3.2 eV too high.", "Energies are from the Fermi level, and states are counted down to −17 eV. A shell may have gaps between its marks, so its centre is a mean and needn't be a level. Weight in a distant band can pull a mark far out, and the centre too.", "Densities of states are of both spins, and are converged to about 5%, except beside narrow peaks and in dips. Those at the Fermi level are averaged over about 0.1 eV, so beside a steep edge they take in its tail.", "The rest of the states lies in shells that aren't named, such as most elements' outer s, or in no orbital, as between the atoms. Most metals' empty p shells aren't projected on, so their neighbours' counts and shares take in part of that weight."], "structure": {"cell": {"a": 6.531, "b": 3.894, "c": 7.687}, "sites": [["Zr", "4c", 0.0108, 0.25, 0.1769], ["Zn", "4c", 0.1726, 0.25, 0.5803], ["Si", "4c", 0.2824, 0.25, 0.8909]], "relaxed_in": "r²SCAN", "starting_structure": "a calculated one from the Open Quantum Materials Database"}, "values": {"filled_shells": {"Zr 4d": {"electrons_per_atom": 3.5, "centre_eV": -2.45, "lower_mark_eV": -7.0, "upper_mark_eV": -0.6}, "Zn 3d": {"electrons_per_atom": 9.9, "centre_eV": -8.17, "lower_mark_eV": -8.5, "upper_mark_eV": -7.7}, "Si 3p": {"electrons_per_atom": 3.4, "centre_eV": -3.78, "lower_mark_eV": -7.2, "upper_mark_eV": -1.8}}, "states_at_the_fermi_level_per_eV_per_atom": 0.15, "mean_states_per_eV_per_atom_in_ranges_from_the_fermi_level": {"−1.5 to 0 eV": 0.4, "−0.3 to 0 eV": 0.19, "0 to 0.3 eV": 0.19, "0 to 1.5 eV": 0.45}, "shares_at_the_fermi_level_percent": {"Zr 4d": 76, "Si 3p": 10, "Zn 3d": 2, "the rest": 12}, "states_at_the_fermi_level_per_eV_per_atom_of_its_element": {"Zr 4d": 0.34, "Zn 3d": 0.007, "Si 3p": 0.046}}, "ground_state": {"method": "r²SCAN", "program": "our DFT code", "energy_above_hull_meV_per_atom": 32, "magnetic_order": "none"}, "notes_on_the_results": {"notes": ["Within 1.5 eV of the Fermi level the density of states, per eV and atom and averaged over about 0.1 eV, is highest (0.64) at +1.20 eV. Within 1.5 eV of the Fermi level it is lowest (0.11) at +0.05 eV."]}, "run_times": {"this_property": ["Our DFT code, r²SCAN single point with density of states (12 atoms, 270 k-points, 1,530-point k-mesh for the density of states): 46 s on 16 vCPUs (Intel Xeon)."]}}